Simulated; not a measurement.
{"material": "amorphous SiO₂/largely crystalline HfO₂ with an oxide layer of 75% Tl and 25% La", "family": "dipole layers between amorphous silica and largely crystalline hafnia", "design": {"dopant": "Tl", "codopant": "La", "share": 25}, "added_cations_1e14_per_cm2": {"La": 1.81, "Tl": 5.44}, "method": "Learned potentials made this structure. NEP89 quenched the two films, and PET-MAD relaxed them, and then, with every mass set to 25 u, melted the middle of the stack at 5000 K, held it at 3200 K for 4.5 ps, cooled it to 1400 K in 9 ps and then to 100 K, and relaxed it. r²SCAN at 500 eV (PAW, Γ point, dipole correction) then relaxed it for up to 12 steps, towards 0.12 eV/Å. Atoms tagged 0 stayed where the potentials put them, and those tagged 2 moved as one body. The undoped stacks' and crystalline oxides' values were calculated beforehand in the DFT code, with the same PAW files. A threshold shift is the vacuum step of a blank, which is the same stack with a layer of HfO₂, less this stack's.", "check_against_measurements": "This method missed its check: for six elements, differences between mean shifts were 0.32 V off, where 0.25 was allowed and predicting no change gives 0.44. That supports a large change's direction, and not its size. The other quantities are unchecked. No measured shift was compared for Tl.", "limits": "There is no silicon channel, gate metal or fixed charge, and the layer was put at the interface by hand. The potentials have no explicit long-range electrostatics. PET-MAD's energies favour large dipoles more than r²SCAN's do, so it probably exaggerates differences between layers. The slab's free faces can set its gap. The melt's height is fixed by an assumed volume for each oxide, which the added thickness mostly repeats.", "note": "This is one small glass. Its step scatters from glass to glass by 0.6 to 1.2 V, depending on the layer, so only the mean of many is a prediction. A state's shares are as the DFT code divides it among the atoms, and another division would give other shares.", "zero_of_the_shifts": "The blank only adds HfO₂ to HfO₂, which should shift nothing, yet its vacuum step lies 0.26 ± 0.05 V from that of the stack with no layer, for an unknown cause. So the zero of these shifts is unsure by about that much, and those from the blank were mostly more negative than the measured ones.", "threshold_shift_of_all_cells_V": {"mean": -1.09, "standard_error": 0.087, "cells": 125, "mean_from_the_stack_with_no_layer": -0.82}, "r2SCAN": {"vacuum_step_hafnia_less_silica_eV": -0.519, "slab_gap_eV": 3.106, "highest_filled_state_shares": {"Si": 0.01, "O": 0.56, "Hf": 0.02, "Tl": 0.4, "La": 0.01}, "lowest_empty_state_shares": {"Si": 0.01, "O": 0.35, "Hf": 0.12, "Tl": 0.5, "La": 0.02}, "threshold_shift_V": -0.103, "largest_force_left_eV_per_angstrom": 0.068, "dopants": {"La": {"effective_coordination_number": 7.18, "oxygen_bond_angstrom": 2.51, "share_of_its_oxygens_on_Si": 0.46, "share_of_its_oxygens_on_Hf": 0.69}, "Tl": {"effective_coordination_number": 3.33, "oxygen_bond_angstrom": 2.591, "share_of_its_oxygens_on_Si": 0.63, "share_of_its_oxygens_on_Hf": 0.42}}, "Si_O_Si_bridges": 45, "oxygens_on_one_Si": 7, "O_O_bonds": 0}, "structure_from_the_learned_potentials": {"cell_angstrom": [10.5, 10.5, 30.0], "elements": "Si O O Si Si O O O O Si O O O Si O Si O Si O O O O Si O Si Si Si Si O O Si O O O Si Si Si Si O O O O Si O O O Si O O O O O O O O Si O O O O O O O O O Si O Si O Si O Si O O O Hf O O Hf O Hf Hf Hf O O Hf Hf O Hf O O O Hf O Hf O O O O O Hf Hf O O Hf O Hf O O O O O O Hf Hf O O Hf O O O O O Hf O Hf O O O Hf O Hf O O O Hf Hf O O Hf O O O O O Tl La O Tl Tl Tl O O O O Tl La Tl", "tags": "01111010111010101101110001110011001101001000010100111111110111100010000121221121212121122221121111212221221111211112212212112222221221121211212111111111111111", "positions_angstrom": [[6.169, 8.598, 8.843], [0.578, 0.088, 11.693], [9.882, 3.159, 10.132], [9.631, 10.0, 11.318], [4.649, 5.926, 16.877], [3.147, 6.063, 7.084], [3.167, 5.429, 10.943], [7.966, 6.501, 6.34], [5.563, 8.054, 10.292], [8.011, 8.65, 13.682], [5.891, 4.894, 17.127], [3.481, 0.656, 8.504], [1.745, 5.641, 16.6], [1.668, 5.991, 7.774], [6.803, 8.036, 12.733], [1.436, 3.488, 6.475], [1.872, 9.566, 13.673], [1.651, 0.424, 12.823], [7.749, 8.847, 9.034], [1.392, 4.126, 14.628], [4.991, 1.261, 10.525], [1.856, 7.534, 11.895], [9.06, 3.06, 6.82], [9.16, 4.525, 7.465], [2.323, 1.757, 8.691], [0.122, 3.94, 11.325], [4.106, 5.01, 12.182], [1.835, 6.318, 10.826], [2.502, 4.258, 5.462], [5.231, 5.897, 5.684], [8.644, 7.711, 9.789], [9.916, 3.669, 12.838], [0.892, 1.212, 9.213], [1.892, 6.64, 9.254], [6.315, 7.149, 11.462], [0.904, 3.176, 13.452], [6.396, 6.218, 6.828], [2.514, 8.036, 13.329], [6.425, 4.864, 7.765], [9.197, 1.808, 7.854], [5.159, 7.359, 16.406], [5.918, 7.503, 7.683], [6.14, 3.351, 7.188], [2.119, 2.193, 7.139], [5.834, 2.175, 8.258], [2.934, 2.713, 9.858], [3.899, 4.96, 6.111], [4.07, 8.248, 13.334], [10.445, 3.09, 5.88], [4.702, 3.563, 6.439], [1.938, 7.066, 14.579], [2.976, 1.075, 12.125], [0.421, 5.484, 11.027], [1.534, 3.308, 11.936], [5.515, 5.836, 11.973], [3.769, 2.172, 11.168], [4.407, 3.394, 12.012], [9.059, 0.642, 10.281], [7.493, 2.953, 6.306], [3.271, 5.304, 13.499], [7.74, 6.754, 10.752], [9.769, 8.553, 10.589], [1.032, 1.59, 13.836], [9.209, 6.753, 8.672], [0.376, 6.528, 6.853], [5.028, 0.92, 8.922], [8.781, 9.748, 12.686], [9.854, 1.72, 9.336], [5.696, 10.062, 8.422], [9.309, 6.097, 7.223], [1.32, 4.409, 7.835], [2.421, 5.444, 15.026], [7.401, 10.184, 22.721], [7.225, 8.737, 18.901], [2.147, 2.448, 24.486], [5.651, 3.82, 23.011], [7.334, 6.125, 18.875], [7.254, 9.461, 14.868], [3.903, 6.403, 24.114], [2.184, 8.771, 20.861], [2.151, 3.818, 23.013], [5.637, 10.135, 19.347], [9.15, 9.07, 23.014], [7.484, 3.575, 18.899], [5.654, 5.258, 24.537], [7.486, 2.186, 20.39], [0.439, 7.359, 20.456], [7.4, 7.658, 22.529], [0.403, 6.405, 24.114], [0.398, 7.657, 22.529], [9.151, 7.7, 24.487], [5.66, 8.815, 20.926], [2.176, 10.001, 19.111], [5.653, 0.008, 24.536], [2.11, 4.824, 18.964], [2.002, 9.562, 17.115], [0.488, 6.122, 18.803], [9.171, 6.276, 20.517], [2.148, 7.698, 24.489], [0.415, 8.716, 19.015], [2.15, 9.069, 23.015], [7.403, 6.405, 24.113], [3.896, 7.657, 22.53], [9.162, 1.03, 20.585], [0.401, 1.156, 24.111], [0.401, 10.183, 22.723], [0.366, 2.222, 20.338], [5.662, 3.539, 20.851], [7.353, 0.738, 18.798], [5.576, 6.269, 20.613], [0.397, 2.406, 22.527], [9.194, 3.552, 20.836], [2.132, 3.598, 20.753], [9.158, 5.0, 18.874], [7.394, 7.418, 20.448], [9.151, 0.008, 24.537], [3.894, 2.406, 22.528], [5.776, 4.764, 19.216], [0.403, 4.934, 22.724], [2.152, 0.007, 24.537], [2.138, 1.062, 20.534], [5.648, 2.45, 24.482], [2.281, 6.229, 20.457], [3.922, 7.436, 20.411], [2.154, 5.257, 24.538], [3.901, 1.156, 24.112], [9.148, 2.45, 24.483], [3.901, 4.933, 22.723], [5.649, 7.699, 24.485], [9.151, 3.82, 23.011], [0.41, 3.584, 18.757], [7.402, 1.156, 24.11], [3.9, 10.182, 22.723], [0.355, 0.759, 18.767], [9.115, 5.881, 17.013], [5.65, 9.07, 23.012], [3.859, 2.185, 20.367], [7.396, 2.409, 22.526], [5.648, 1.064, 20.716], [9.152, 10.023, 19.102], [9.152, 5.258, 24.537], [9.087, 8.797, 20.823], [7.402, 4.935, 22.721], [3.99, 8.801, 18.962], [3.969, 0.784, 18.776], [8.328, 5.031, 14.638], [7.514, 7.617, 16.736], [8.873, 7.51, 14.432], [4.132, 9.54, 15.987], [5.345, 10.279, 13.091], [1.367, 1.577, 16.661], [3.909, 3.555, 18.828], [3.972, 6.04, 18.418], [9.147, 9.354, 17.139], [3.871, 5.034, 15.768], [8.406, 0.795, 15.859], [0.55, 7.638, 16.727], [4.95, 2.695, 16.42]]}, "structure_after_r2SCAN": {"cell_angstrom": [10.5, 10.5, 30.0], "elements": "Si O O Si Si O O O O Si O O O Si O Si O Si O O O O Si O Si Si Si Si O O Si O O O Si Si Si Si O O O O Si O O O Si O O O O O O O O Si O O O O O O O O O Si O Si O Si O Si O O O Hf O O Hf O Hf Hf Hf O O Hf Hf O Hf O O O Hf O Hf O O O O O Hf Hf O O Hf O Hf O O O O O O Hf Hf O O Hf O O O O O Hf O Hf O O O Hf O Hf O O O Hf Hf O O Hf O O O O O Tl La O Tl Tl Tl O O O O Tl La Tl", "tags": "01111010111010101101110001110011001101001000010100111111110111100010000121221121212121122221121111212221221111211112212212112222221221121211212111111111111111", "positions_angstrom": [[6.169, 8.598, 8.843], [0.614, 0.145, 11.708], [9.917, 3.144, 10.155], [9.695, 10.02, 11.279], [4.907, 6.279, 16.667], [3.147, 6.063, 7.084], [3.22, 5.464, 10.905], [7.966, 6.501, 6.34], [5.589, 8.067, 10.297], [8.085, 8.714, 13.634], [6.252, 5.386, 16.931], [3.481, 0.656, 8.504], [2.019, 5.718, 16.581], [1.668, 5.991, 7.774], [6.854, 8.067, 12.743], [1.436, 3.488, 6.475], [1.97, 9.585, 13.632], [1.71, 0.462, 12.827], [7.749, 8.847, 9.034], [1.517, 4.201, 14.624], [5.004, 1.277, 10.51], [1.832, 7.534, 11.876], [9.06, 3.06, 6.82], [9.16, 4.525, 7.465], [2.323, 1.757, 8.691], [0.172, 3.918, 11.347], [4.179, 5.029, 12.123], [1.856, 6.312, 10.822], [2.502, 4.258, 5.462], [5.231, 5.897, 5.684], [8.674, 7.738, 9.784], [10.006, 3.657, 12.867], [0.892, 1.212, 9.213], [1.892, 6.64, 9.254], [6.353, 7.185, 11.475], [1.009, 3.221, 13.468], [6.396, 6.218, 6.828], [2.611, 8.073, 13.228], [6.425, 4.864, 7.765], [9.197, 1.808, 7.854], [5.335, 7.712, 16.132], [5.918, 7.503, 7.683], [6.14, 3.351, 7.188], [2.119, 2.193, 7.139], [5.834, 2.175, 8.258], [2.949, 2.732, 9.833], [3.899, 4.96, 6.111], [4.152, 8.265, 13.044], [10.445, 3.09, 5.88], [4.702, 3.563, 6.439], [2.12, 7.126, 14.529], [3.026, 1.098, 12.108], [0.46, 5.459, 11.026], [1.614, 3.32, 11.935], [5.592, 5.835, 11.94], [3.788, 2.2, 11.145], [4.47, 3.416, 11.954], [9.07, 0.637, 10.259], [7.493, 2.953, 6.306], [3.339, 5.292, 13.435], [7.786, 6.802, 10.771], [9.837, 8.587, 10.524], [1.15, 1.632, 13.872], [9.209, 6.753, 8.672], [0.376, 6.528, 6.853], [5.028, 0.92, 8.922], [8.825, 9.787, 12.616], [9.854, 1.72, 9.336], [5.696, 10.062, 8.422], [9.309, 6.097, 7.223], [1.32, 4.409, 7.835], [2.61, 5.524, 14.984], [7.728, 10.56, 22.528], [7.52, 9.079, 18.712], [2.475, 2.825, 24.294], [5.979, 4.196, 22.818], [7.683, 6.452, 18.77], [7.397, 9.591, 14.808], [4.23, 6.78, 23.921], [2.515, 9.136, 20.675], [2.478, 4.195, 22.821], [5.957, 10.504, 19.163], [9.478, 9.446, 22.821], [7.765, 3.914, 18.69], [5.981, 5.634, 24.345], [7.797, 2.538, 20.187], [0.774, 7.7, 20.292], [7.727, 8.034, 22.337], [0.73, 6.781, 23.921], [0.725, 8.033, 22.337], [9.478, 8.076, 24.294], [5.984, 9.192, 20.738], [2.487, 10.338, 18.933], [5.98, 0.384, 24.344], [2.415, 5.182, 18.718], [2.296, 9.831, 16.954], [0.775, 6.458, 18.664], [9.499, 6.649, 20.396], [2.475, 8.074, 24.296], [0.733, 9.056, 18.855], [2.477, 9.445, 22.822], [7.73, 6.781, 23.92], [4.223, 8.033, 22.338], [9.486, 1.397, 20.377], [0.728, 1.532, 23.919], [0.728, 10.559, 22.531], [0.698, 2.564, 20.15], [5.984, 3.914, 20.658], [7.678, 1.085, 18.601], [5.877, 6.64, 20.42], [0.724, 2.783, 22.335], [9.504, 3.928, 20.622], [2.466, 3.947, 20.552], [9.476, 5.317, 18.787], [7.717, 7.793, 20.282], [9.478, 0.384, 24.344], [4.222, 2.783, 22.335], [6.082, 5.14, 19.035], [0.73, 5.31, 22.532], [2.479, 0.383, 24.345], [2.457, 1.413, 20.336], [5.976, 2.826, 24.29], [2.613, 6.594, 20.241], [4.237, 7.804, 20.23], [2.481, 5.633, 24.346], [4.229, 1.532, 23.919], [9.476, 2.826, 24.29], [4.229, 5.309, 22.531], [5.976, 8.076, 24.293], [9.479, 4.197, 22.819], [0.725, 3.904, 18.576], [7.729, 1.532, 23.917], [4.228, 10.559, 22.531], [0.683, 1.099, 18.56], [9.42, 6.165, 16.891], [5.978, 9.447, 22.82], [4.173, 2.56, 20.172], [7.724, 2.785, 22.334], [5.969, 1.436, 20.521], [9.479, 10.367, 18.903], [9.48, 5.634, 24.344], [9.392, 9.179, 20.628], [7.729, 5.312, 22.529], [4.323, 9.16, 18.765], [4.28, 1.148, 18.582], [8.549, 5.109, 14.76], [7.716, 7.848, 16.633], [8.984, 7.608, 14.375], [4.37, 9.911, 15.92], [5.439, 10.301, 12.955], [1.912, 2.057, 16.62], [4.26, 3.913, 18.618], [4.274, 6.403, 18.212], [9.474, 9.581, 16.963], [4.146, 5.282, 15.636], [8.701, 0.949, 15.622], [0.8, 7.908, 16.612], [5.45, 3.043, 16.276]]}, "run_times": ["melt and quench of 2 cells with the learned potential PET-MAD, 64 runs (158 atoms): 2,806 to 4,915 s each on 4 vCPUs (AMD EPYC, Intel Xeon).", "r²SCAN relaxation, 125 runs (158 atoms): 82 to 870 s each on 16 vCPUs (AMD EPYC, Intel Xeon).", "HSE06 single point, 4 runs (158 atoms): 416 to 994 s each on 16 vCPUs (AMD EPYC, Intel Xeon)."]}